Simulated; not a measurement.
{"formula": "Ti2GaC", "space_group": "R-3m", "property": "relaxed structure and formation energy", "method": {"name": "r²SCAN", "program": "dft", "known_error": "On alloys and other crystals with few anions or none in our tests, it missed measured formation enthalpies by 0.05 eV per atom and volumes by 1.5% on average. Its competing phases and elements may have used any of our builds. Put on one zero, their energies agreed within 0.13 meV per atom in nine of ten, but about one magnetic run in fifty ended in another state."}, "notes": ["A learned potential took the relaxation's first steps, and DFT finished it. No distortion of lower symmetry was looked for, except any that an order of spins or orbitals brings, so the crystal may be unstable against one.", "The hull is built from a list of measured and predicted phases of these elements, in the same method. Most of those were relaxed by a learned potential and then loosely by DFT, which in a few left the potential's cell as it was.", "In our tests the cohesive energies of 22 transition metals missed by 0.4 eV per atom on average, and a compound carries its elements' errors in proportion.", "The states at the Fermi level are averaged over about 0.1 eV.", "The formation energy is relative to ω-Ti (lower in r²SCAN than its usual form), α-Ga and graphite."], "values": {"formation_energy_eV_per_atom": -0.819, "energy_above_hull_meV_per_atom": 33, "cohesive_energy_eV_per_atom": 5.77, "band_gap_eV": 0.0, "states_at_fermi_level_per_eV_per_atom": 0.31, "unenhanced_sommerfeld_coefficient_mJ_per_K2_per_mol_of_atoms": 0.74, "density_g_per_cm3": 5.42, "volume_Å3_per_atom": 13.6, "magnetic_order": "none", "dimensions_of_bonding": 3, "is_polar": false, "nearest_neighbours_Å": {"Ti–C": 2.11, "Ti–Ga": 2.82}, "neighbours": {"Ti": "3 C at 2.11 Å, 3 Ga at 2.82 Å and 9 Ti (3 at 2.89 and 6 at 3.07 Å)", "Ga": "6 Ti at 2.82 Å and 6 Ga at 3.07 Å [cuboctahedron]", "C": "6 Ti at 2.11 Å [CTi₆ octahedron, angles 87 to 93°]"}, "lowest_mixture_of_other_formulas": [{"formula": "Ti5Ga2C3", "space_group": "R-3m", "share_of_atoms": 0.833, "formation_energy_eV_per_atom": -0.896, "structure_is_by_analogy": true}, {"formula": "TiGa", "space_group": "P4/mmm", "share_of_atoms": 0.167, "formation_energy_eV_per_atom": -0.527, "structure_is_from": "the Materials Project"}], "energy_above_that_mixture_meV_per_atom": 15}, "structure": {"cell": {"a": 3.068, "c": 20.019}, "sites": [["Ti", "6c", 0, 0, 0.2239], ["Ga", "3a", 0, 0, 0], ["C", "3b", 0, 0, 0.5]], "relaxed_in": "r²SCAN", "before_relaxation": {"source": "a calculated one from the Alexandria database", "space_group": "R-3m", "cell": {"a": 3.08, "c": 20.183}, "sites": [["Ti", "6c", 0, 0, 0.2234], ["Ga", "3a", 0, 0, 0], ["C", "3b", 0, 0, 0.5]]}}, "notes_on_the_results": {"notes": ["Through its 3 C, Ti shares edges with 3 Ti, and corners with 9 Ti (Ti–C–Ti 93 to 180°). That count leaves out Ga.", "The crystal lies 33 meV per atom above another structure of this formula, one from the Materials Project in space group P6_3/mmc. That structure has a formation energy of −0.852 eV per atom and 13.6 Å³ per atom, and is listed with 8 atoms in its primitive cell. On its own mesh of k-points, that structure's gap is zero in r²SCAN. The Materials Project or the COD lists a sample in that space group.", "No lower state came from starting with parallel spins."]}, "run_times": {"relaxation_and_ground_state": ["The learned potential PET-MAD, first guess at the structure, which DFT may not use (4 atoms): 13 s on 4 vCPUs (AMD EPYC).", "r²SCAN single point, 4 runs (4 atoms): from 5 s (722 k-points, light settings) to 7 s (722 k-points, spin-polarised, light settings) on 4 vCPUs (AMD EPYC), summing to 24 s.", "r²SCAN relaxation (4 atoms, 722 k-points, 5 steps): 8 s on 4 vCPUs (AMD EPYC).", "r²SCAN relaxation (4 atoms, 4,624 k-points, 6 steps): 15 s on 16 vCPUs (AMD EPYC).", "r²SCAN single point with band energies (4 atoms, 1,024 k-points, bands at 438 k-points): 8 s on 4 vCPUs (AMD EPYC).", "Together these used 7.5 vCPU-minutes."]}}